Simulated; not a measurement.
{"series": "Ions by the loss of F from NbF2Clₙ, in the gas", "what_changes": "the number of Cl ligands, n", "about": "These values are gathered from the members' own records, and the series may have further members that aren't given here. A pair of members is compared in the methods that have both. The methods disagree on it if two put it in opposite orders, each by more than any stated margin, and it's otherwise too close to tell if one is within that margin. Signs are counted likewise. A percentage is null where the mean size is within the margin. Agreement between methods doesn't show that they're right.", "quantities": [{"quantity": "the threshold at 0 K of dissociative attachment, with the electron on what is lost, in eV", "methods_and_checks": ["A threshold is the least energy that an electron has to bring for the parts at rest, with no barrier or resonance calculated, and a negative one means that the step gives out energy. Single points in PySCF, in a triple-zeta basis with diffuse functions (quadruple zeta for CCSD(T)), on ωB97X-D3(BJ) structures, with a shared spin–orbit shift and, unless the value is vertical, zero-point energy. A member may never have been made. Each ion has the lowest form that any start reached. Other isomers weren't searched for, and may lie lower. Thresholds of attachment aren't checked against measurements."], "members": [{"member": "e⁻ + NbF2 → NbF + F⁻", "ωB97M-V": 3.25, "PBE0-D3(BJ)": 3.23, "r²SCAN-D4": 3.29, "B2GP-PLYP-D3(BJ)": 3.35, "CCSD(T)": 3.37}, {"member": "e⁻ + NbF2Cl → NbFCl + F⁻", "ωB97M-V": 2.58, "PBE0-D3(BJ)": 2.55, "r²SCAN-D4": 2.63, "B2GP-PLYP-D3(BJ)": 2.51, "CCSD(T)": 2.52}, {"member": "e⁻ + NbF2Cl2 → NbFCl2 + F⁻", "ωB97M-V": 2.2, "PBE0-D3(BJ)": 2.25, "r²SCAN-D4": 2.4, "B2GP-PLYP-D3(BJ)": 2.22, "CCSD(T)": 2.21}, {"member": "e⁻ + NbF2Cl3 → NbFCl3 + F⁻", "ωB97M-V": 1.31, "PBE0-D3(BJ)": 1.4, "r²SCAN-D4": 1.71, "B2GP-PLYP-D3(BJ)": 1.44, "CCSD(T)": 1.44}], "agreement": {"margin": 0.05, "all methods": {"on_each_member's_sign": {"agree": 4, "disagree": 0}, "on_each_pair's_order": {"agree": 6, "disagree": 0}}, "PBE0-D3(BJ) against ωB97M-V": {"on_each_member's_sign": {"agree": 4, "disagree": 0}, "on_each_pair's_order": {"agree": 6, "disagree": 0}, "mean_difference": 0.0225, "mean_absolute_difference_as_percent_of_the_mean_size": 2.0, "mean_absolute_difference_in_changes_between_members_as_percent_of_their_mean_size": 6.9}, "r²SCAN-D4 against ωB97M-V": {"on_each_member's_sign": {"agree": 4, "disagree": 0}, "on_each_pair's_order": {"agree": 6, "disagree": 0}, "mean_difference": 0.172, "mean_absolute_difference_as_percent_of_the_mean_size": 7.4, "mean_absolute_difference_in_changes_between_members_as_percent_of_their_mean_size": 19.8}, "B2GP-PLYP-D3(BJ) against ωB97M-V": {"on_each_member's_sign": {"agree": 4, "disagree": 0}, "on_each_pair's_order": {"agree": 6, "disagree": 0}, "mean_difference": 0.045, "mean_absolute_difference_as_percent_of_the_mean_size": 3.4, "mean_absolute_difference_in_changes_between_members_as_percent_of_their_mean_size": 11.0}, "CCSD(T) against ωB97M-V": {"on_each_member's_sign": {"agree": 4, "disagree": 0}, "on_each_pair's_order": {"agree": 6, "disagree": 0}, "mean_difference": 0.05, "mean_absolute_difference_as_percent_of_the_mean_size": 3.4, "mean_absolute_difference_in_changes_between_members_as_percent_of_their_mean_size": 11.0}}}, {"quantity": "the threshold at 0 K of dissociative ionisation, in eV", "methods_and_checks": ["A threshold is the least energy that an electron has to bring for the parts at rest, with no barrier or resonance calculated, and a negative one means that the step gives out energy. Single points in PySCF, in a triple-zeta basis with diffuse functions (quadruple zeta for CCSD(T)), on ωB97X-D3(BJ) structures, with a shared spin–orbit shift and, unless the value is vertical, zero-point energy. A member may never have been made. Each ion has the lowest form that any start reached. Other isomers weren't searched for, and may lie lower. The check that follows covers only the members that are marked as within it. On 16 measured thresholds of dissociative ionisation (of halomethanes, three hydrides and three carbonyls), ωB97M-V is off by a mean of 0.25 eV (2.1%), which passes the limit of 3% that was set beforehand, as do its trends."], "members": [{"member": "e⁻ + NbF2 → NbF⁺ + F + 2 e⁻", "note": "In B2GP-PLYP-D3(BJ), NbF⁺ slid away from the electronic state that it started in.", "ωB97M-V": 13.79, "PBE0-D3(BJ)": 13.83, "r²SCAN-D4": 13.98, "B2GP-PLYP-D3(BJ)": 13.98, "CCSD(T)": 14.11}, {"member": "e⁻ + NbF2Cl → NbFCl⁺ + F + 2 e⁻", "ωB97M-V": 13.89, "PBE0-D3(BJ)": 13.86, "r²SCAN-D4": 14.09, "B2GP-PLYP-D3(BJ)": 13.95, "CCSD(T)": 14.04}, {"member": "e⁻ + NbF2Cl2 → NbFCl2⁺ + F + 2 e⁻", "ωB97M-V": 13.81, "PBE0-D3(BJ)": 13.67, "r²SCAN-D4": 13.73, "B2GP-PLYP-D3(BJ)": 13.7, "CCSD(T)": 13.74}, {"member": "e⁻ + NbF2Cl3 → NbFCl3⁺ + F + 2 e⁻", "ωB97M-V": 12.67, "PBE0-D3(BJ)": 12.5, "r²SCAN-D4": 12.68, "B2GP-PLYP-D3(BJ)": 12.55, "CCSD(T)": 12.64}], "agreement": {"margin": 0.05, "all methods": {"on_each_member's_sign": {"agree": 4, "disagree": 0}, "on_each_pair's_order": {"agree": 4, "disagree": 1, "too_close_to_tell": 1}}, "PBE0-D3(BJ) against ωB97M-V": {"on_each_member's_sign": {"agree": 4, "disagree": 0}, "on_each_pair's_order": {"agree": 4, "disagree": 0, "too_close_to_tell": 2}, "mean_difference": -0.075, "mean_absolute_difference_as_percent_of_the_mean_size": 0.7, "mean_absolute_difference_in_changes_between_members_as_percent_of_their_mean_size": 20.1}, "r²SCAN-D4 against ωB97M-V": {"on_each_member's_sign": {"agree": 4, "disagree": 0}, "on_each_pair's_order": {"agree": 5, "disagree": 0, "too_close_to_tell": 1}, "mean_difference": 0.08, "mean_absolute_difference_as_percent_of_the_mean_size": 0.9, "mean_absolute_difference_in_changes_between_members_as_percent_of_their_mean_size": 27.7}, "B2GP-PLYP-D3(BJ) against ωB97M-V": {"on_each_member's_sign": {"agree": 4, "disagree": 0}, "on_each_pair's_order": {"agree": 4, "disagree": 0, "too_close_to_tell": 2}, "mean_difference": 0.005, "mean_absolute_difference_as_percent_of_the_mean_size": 0.9, "mean_absolute_difference_in_changes_between_members_as_percent_of_their_mean_size": 29.9}, "CCSD(T) against ωB97M-V": {"on_each_member's_sign": {"agree": 4, "disagree": 0}, "on_each_pair's_order": {"agree": 4, "disagree": 1, "too_close_to_tell": 1}, "mean_difference": 0.0925, "mean_absolute_difference_as_percent_of_the_mean_size": 1.1, "mean_absolute_difference_in_changes_between_members_as_percent_of_their_mean_size": 36.7}}}, {"quantity": "the threshold at 0 K of dissociative attachment, with the electron on what remains, in eV", "methods_and_checks": ["A threshold is the least energy that an electron has to bring for the parts at rest, with no barrier or resonance calculated, and a negative one means that the step gives out energy. Single points in PySCF, in a triple-zeta basis with diffuse functions (quadruple zeta for CCSD(T)), on ωB97X-D3(BJ) structures, with a shared spin–orbit shift and, unless the value is vertical, zero-point energy. A member may never have been made. Each ion has the lowest form that any start reached. Other isomers weren't searched for, and may lie lower. Thresholds of attachment aren't checked against measurements."], "members": [{"member": "e⁻ + NbF2 → NbF⁻ + F", "note": "The methods disagree on the spin of NbF⁻: the sextet is lower in r²SCAN-D4, by up to 0.13 eV. The relaxed NbF⁻ is taken as the quartet in every method.", "ωB97M-V": 5.66, "PBE0-D3(BJ)": 5.72, "r²SCAN-D4": 5.88, "B2GP-PLYP-D3(BJ)": 5.83, "CCSD(T)": 5.67}, {"member": "e⁻ + NbF2Cl → NbFCl⁻ + F", "note": "The methods disagree on the spin of NbFCl⁻: the quintet is lower in PBE0-D3(BJ) and r²SCAN-D4, by up to 0.17 eV. The relaxed NbFCl⁻ is taken as the triplet in every method.", "ωB97M-V": 4.66, "PBE0-D3(BJ)": 4.84, "r²SCAN-D4": 5.12, "B2GP-PLYP-D3(BJ)": 4.73, "CCSD(T)": 4.63}, {"member": "e⁻ + NbF2Cl2 → NbFCl2⁻ + F", "ωB97M-V": 3.8, "PBE0-D3(BJ)": 3.75, "r²SCAN-D4": 4.04, "B2GP-PLYP-D3(BJ)": 3.91, "CCSD(T)": 3.85}, {"member": "e⁻ + NbF2Cl3 → NbFCl3⁻ + F", "note": "CCSD(T) is unsure, since its triples move it by 0.68 eV for this value.", "ωB97M-V": 2.23, "PBE0-D3(BJ)": 2.34, "r²SCAN-D4": 2.86, "B2GP-PLYP-D3(BJ)": 2.53, "CCSD(T)": 2.46}], "agreement": {"margin": 0.05, "all methods": {"on_each_member's_sign": {"agree": 4, "disagree": 0}, "on_each_pair's_order": {"agree": 6, "disagree": 0}}, "PBE0-D3(BJ) against ωB97M-V": {"on_each_member's_sign": {"agree": 4, "disagree": 0}, "on_each_pair's_order": {"agree": 6, "disagree": 0}, "mean_difference": 0.075, "mean_absolute_difference_as_percent_of_the_mean_size": 2.4, "mean_absolute_difference_in_changes_between_members_as_percent_of_their_mean_size": 6.6}, "r²SCAN-D4 against ωB97M-V": {"on_each_member's_sign": {"agree": 4, "disagree": 0}, "on_each_pair's_order": {"agree": 6, "disagree": 0}, "mean_difference": 0.387, "mean_absolute_difference_as_percent_of_the_mean_size": 9.5, "mean_absolute_difference_in_changes_between_members_as_percent_of_their_mean_size": 13.0}, "B2GP-PLYP-D3(BJ) against ωB97M-V": {"on_each_member's_sign": {"agree": 4, "disagree": 0}, "on_each_pair's_order": {"agree": 6, "disagree": 0}, "mean_difference": 0.163, "mean_absolute_difference_as_percent_of_the_mean_size": 4.0, "mean_absolute_difference_in_changes_between_members_as_percent_of_their_mean_size": 6.7}, "CCSD(T) against ωB97M-V": {"on_each_member's_sign": {"agree": 4, "disagree": 0}, "on_each_pair's_order": {"agree": 6, "disagree": 0}, "mean_difference": 0.065, "mean_absolute_difference_as_percent_of_the_mean_size": 2.0, "mean_absolute_difference_in_changes_between_members_as_percent_of_their_mean_size": 7.4}}}]}